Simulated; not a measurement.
{"formula": "BaCr2S4", "space_group": "Pmmn", "property": "infrared spectrum", "method": {"name": "r²SCAN, from the harmonic vibrations at Γ and the Born charges, with those charges from Berry phases, and with the electronic permittivity in HSE06", "program": "dft", "known_error": "In our tests of r²SCAN on 200 measured infrared and Raman lines of 41 crystals, half of the frequencies were within 1.6% and nine in ten within 7%, soft ones worst, but no intensity was compared with a measurement; none of those tests was on a magnet."}, "notes": ["By symmetry, the optical modes are 11Ag + 6B1g + 8B2g + 11B3g, seen in Raman spectra alone; 13B1u + 13B2u + 10B3u, seen in infrared spectra alone; and 9Au, seen in neither.", "Only a few kinds of bond are examined in naming a mode's motion, so it may also stretch others.", "The lines are at their harmonic, transverse frequencies. Stability away from Γ wasn't calculated. Intensities are areas, averaged over directions and for a mole of the formula as it's written. A relative one has the largest as 100, and is null where symmetry forbids the line. Brackets give the direction of the field that is absorbed. Only the main shares of the kinetic energy are given.", "The remaining notes are on the crystal's structure and ground state.", "r²SCAN can choose the wrong magnetic order, or give one to a crystal that really has none."], "caution": "Some of these results are doubtful; see the notes after them.", "values": {"infrared_active_lines": 36, "strongest_line_cm-1": 300, "its_intensity_km_per_mol": 433, "total_intensity_km_per_mol": 2330, "highest_polar_longitudinal_frequency_cm-1": 374, "lines": [{"frequency_cm-1": 36, "symmetry": "Au", "relative_intensity": null, "raman_active": false, "kinetic_energy": "S 54%, Cr 46%"}, {"frequency_cm-1": 52, "symmetry": "B2u (∥ b)", "relative_intensity": 0, "raman_active": false, "kinetic_energy": "S 52%, Cr 47%"}, {"frequency_cm-1": 56, "symmetry": "B2g", "relative_intensity": null, "raman_active": true, "kinetic_energy": "Ba 98%"}, {"frequency_cm-1": 62, "symmetry": "Ag", "relative_intensity": null, "raman_active": true, "kinetic_energy": "Ba 93%"}, {"frequency_cm-1": 68, "symmetry": "B3u (∥ a)", "relative_intensity": 6, "raman_active": false, "kinetic_energy": "Ba 60%, S 22%, Cr 18%"}, {"frequency_cm-1": 79, "symmetry": "B1u (∥ c)", "relative_intensity": 0, "raman_active": false, "kinetic_energy": "Ba 90%"}, {"frequency_cm-1": 82, "symmetry": "B3u (∥ a)", "relative_intensity": 0, "raman_active": false, "kinetic_energy": "Ba 91%"}, {"frequency_cm-1": 84, "symmetry": "Ag", "relative_intensity": null, "raman_active": true, "kinetic_energy": "Ba 97%"}, {"frequency_cm-1": 87, "symmetry": "B2g", "relative_intensity": null, "raman_active": true, "kinetic_energy": "Ba 98%"}, {"frequency_cm-1": 88, "symmetry": "B1u (∥ c)", "relative_intensity": 5, "raman_active": false, "kinetic_energy": "Ba 61%, Cr 20%, S 19%"}, {"frequency_cm-1": 92, "symmetry": "B3g", "relative_intensity": null, "raman_active": true, "kinetic_energy": "Ba 94%"}, {"frequency_cm-1": 92, "symmetry": "B2u (∥ b)", "relative_intensity": 2, "raman_active": false, "kinetic_energy": "Ba 93%"}, {"frequency_cm-1": 111, "symmetry": "B1u (∥ c)", "relative_intensity": 0, "raman_active": false, "kinetic_energy": "S 48%, Cr 47%"}, {"frequency_cm-1": 131, "symmetry": "B3g", "relative_intensity": null, "raman_active": true, "kinetic_energy": "Ba 91%"}, {"frequency_cm-1": 137, "symmetry": "B2u (∥ b)", "relative_intensity": 53, "raman_active": false, "kinetic_energy": "Ba 57%, S 26%, Cr 16%"}, {"frequency_cm-1": 145, "symmetry": "Au", "relative_intensity": null, "raman_active": false, "kinetic_energy": "S 54%, Cr 46%"}, {"frequency_cm-1": 151, "symmetry": "B3u (∥ a)", "relative_intensity": 0, "raman_active": false, "kinetic_energy": "S 48%, Cr 45%"}, {"frequency_cm-1": 159, "symmetry": "B3g", "relative_intensity": null, "raman_active": true, "kinetic_energy": "S 54%, Cr 43%"}, {"frequency_cm-1": 160, "symmetry": "Ag", "relative_intensity": null, "raman_active": true, "kinetic_energy": "S 52%, Cr 43%"}, {"frequency_cm-1": 163, "symmetry": "Au", "relative_intensity": null, "raman_active": false, "kinetic_energy": "Cr 56%, S 44%"}, {"frequency_cm-1": 164, "symmetry": "B3u (∥ a)", "relative_intensity": 0, "raman_active": false, "kinetic_energy": "Cr 57%, S 42%"}, {"frequency_cm-1": 165, "symmetry": "B2u (∥ b)", "relative_intensity": 8, "raman_active": false, "kinetic_energy": "Cr 50%, S 45%"}, {"frequency_cm-1": 168, "symmetry": "B1u (∥ c)", "relative_intensity": 0, "raman_active": false, "kinetic_energy": "Cr 54%, S 43%"}, {"frequency_cm-1": 189, "symmetry": "Au", "relative_intensity": null, "raman_active": false, "kinetic_energy": "Cr 58%, S 42%"}, {"frequency_cm-1": 190, "symmetry": "B3u (∥ a)", "relative_intensity": 0, "raman_active": false, "kinetic_energy": "Cr 57%, S 42%"}, {"frequency_cm-1": 190, "symmetry": "Ag", "relative_intensity": null, "raman_active": true, "kinetic_energy": "Cr 56%, S 43%"}, {"frequency_cm-1": 191, "symmetry": "B3g", "relative_intensity": null, "raman_active": true, "kinetic_energy": "Cr 53%, S 43%"}, {"frequency_cm-1": 216, "symmetry": "B1g", "relative_intensity": null, "raman_active": true, "kinetic_energy": "S 64%, Cr 36%"}, {"frequency_cm-1": 217, "symmetry": "B2g", "relative_intensity": null, "raman_active": true, "kinetic_energy": "S 63%, Cr 36%"}, {"frequency_cm-1": 226, "symmetry": "B2u (∥ b)", "relative_intensity": 0, "raman_active": false, "kinetic_energy": "S 58%, Cr 39%"}, {"frequency_cm-1": 227, "symmetry": "B1u (∥ c)", "relative_intensity": 1, "raman_active": false, "kinetic_energy": "S 52%, Cr 47%"}, {"frequency_cm-1": 230, "symmetry": "B1g", "relative_intensity": null, "raman_active": true, "kinetic_energy": "S 99%"}, {"frequency_cm-1": 230, "symmetry": "B2g", "relative_intensity": null, "raman_active": true, "kinetic_energy": "S 99%"}, {"frequency_cm-1": 233, "symmetry": "B3g", "relative_intensity": null, "raman_active": true, "kinetic_energy": "S 82%, Cr 17%"}, {"frequency_cm-1": 236, "symmetry": "Ag", "relative_intensity": null, "raman_active": true, "kinetic_energy": "S 83%, Cr 17%"}, {"frequency_cm-1": 236, "symmetry": "B2u (∥ b)", "relative_intensity": 2, "raman_active": false, "kinetic_energy": "S 66%, Cr 34%"}, {"frequency_cm-1": 238, "symmetry": "B1u (∥ c)", "relative_intensity": 0, "raman_active": false, "kinetic_energy": "S 66%, Cr 33%"}, {"frequency_cm-1": 245, "symmetry": "B3g", "relative_intensity": null, "raman_active": true, "kinetic_energy": "S 81%, Cr 19%"}, {"frequency_cm-1": 246, "symmetry": "B1g", "relative_intensity": null, "raman_active": true, "kinetic_energy": "S 100%"}, {"frequency_cm-1": 247, "symmetry": "Ag", "relative_intensity": null, "raman_active": true, "kinetic_energy": "S 81%, Cr 18%"}, {"frequency_cm-1": 247, "symmetry": "B2g", "relative_intensity": null, "raman_active": true, "kinetic_energy": "S 99%"}, {"frequency_cm-1": 253, "symmetry": "Au", "relative_intensity": null, "raman_active": false, "kinetic_energy": "S 95%"}, {"frequency_cm-1": 254, "symmetry": "B3u (∥ a)", "relative_intensity": 0, "raman_active": false, "kinetic_energy": "S 94%"}, {"frequency_cm-1": 258, "symmetry": "B3g", "relative_intensity": null, "raman_active": true, "kinetic_energy": "S 99%"}, {"frequency_cm-1": 261, "symmetry": "Ag", "relative_intensity": null, "raman_active": true, "kinetic_energy": "S 98%"}, {"frequency_cm-1": 265, "symmetry": "Au", "relative_intensity": null, "raman_active": false, "kinetic_energy": "Cr 52%, S 48%", "motion": "stretches Cr–S"}, {"frequency_cm-1": 266, "symmetry": "B3u (∥ a)", "relative_intensity": 19, "raman_active": false, "kinetic_energy": "Cr 52%, S 48%", "motion": "stretches Cr–S"}, {"frequency_cm-1": 267, "symmetry": "B2g", "relative_intensity": null, "raman_active": true, "kinetic_energy": "S 99%"}, {"frequency_cm-1": 267, "symmetry": "B1g", "relative_intensity": null, "raman_active": true, "kinetic_energy": "S 100%"}, {"frequency_cm-1": 268, "symmetry": "B2u (∥ b)", "relative_intensity": 1, "raman_active": false, "kinetic_energy": "S 58%, Cr 41%", "motion": "stretches Cr–S"}, {"frequency_cm-1": 271, "symmetry": "B1u (∥ c)", "relative_intensity": 14, "raman_active": false, "kinetic_energy": "S 64%, Cr 36%", "motion": "stretches Cr–S"}, {"frequency_cm-1": 278, "symmetry": "B2u (∥ b)", "relative_intensity": 0, "raman_active": false, "kinetic_energy": "S 56%, Cr 44%", "motion": "stretches Cr–S"}, {"frequency_cm-1": 280, "symmetry": "B1u (∥ c)", "relative_intensity": 42, "raman_active": false, "kinetic_energy": "S 62%, Cr 37%", "motion": "stretches Cr–S"}, {"frequency_cm-1": 281, "symmetry": "B1g", "relative_intensity": null, "raman_active": true, "kinetic_energy": "S 82%, Cr 18%", "motion": "stretches Cr–S"}, {"frequency_cm-1": 281, "symmetry": "Au", "relative_intensity": null, "raman_active": false, "kinetic_energy": "S 51%, Cr 49%", "motion": "stretches Cr–S"}, {"frequency_cm-1": 281, "symmetry": "B3u (∥ a)", "relative_intensity": 0, "raman_active": false, "kinetic_energy": "S 51%, Cr 49%", "motion": "stretches Cr–S"}, {"frequency_cm-1": 284, "symmetry": "Ag", "relative_intensity": null, "raman_active": true, "kinetic_energy": "S 69%, Cr 30%", "motion": "stretches Cr–S"}, {"frequency_cm-1": 284, "symmetry": "B2g", "relative_intensity": null, "raman_active": true, "kinetic_energy": "S 83%, Cr 17%", "motion": "stretches Cr–S"}, {"frequency_cm-1": 284, "symmetry": "B3g", "relative_intensity": null, "raman_active": true, "kinetic_energy": "S 70%, Cr 29%", "motion": "stretches Cr–S"}, {"frequency_cm-1": 293, "symmetry": "B2u (∥ b)", "relative_intensity": 0, "raman_active": false, "kinetic_energy": "S 71%, Cr 28%", "motion": "stretches Cr–S"}, {"frequency_cm-1": 295, "symmetry": "B1u (∥ c)", "relative_intensity": 42, "raman_active": false, "kinetic_energy": "S 71%, Cr 29%", "motion": "stretches Cr–S"}, {"frequency_cm-1": 299, "symmetry": "Au", "relative_intensity": null, "raman_active": false, "kinetic_energy": "S 59%, Cr 41%", "motion": "stretches Cr–S"}, {"frequency_cm-1": 300, "symmetry": "B3u (∥ a)", "relative_intensity": 100, "raman_active": false, "kinetic_energy": "S 60%, Cr 39%", "motion": "stretches Cr–S"}, {"frequency_cm-1": 304, "symmetry": "B1g", "relative_intensity": null, "raman_active": true, "kinetic_energy": "S 56%, Cr 44%", "motion": "stretches Cr–S"}, {"frequency_cm-1": 305, "symmetry": "B2g", "relative_intensity": null, "raman_active": true, "kinetic_energy": "S 55%, Cr 45%", "motion": "stretches Cr–S"}, {"frequency_cm-1": 307, "symmetry": "B2u (∥ b)", "relative_intensity": 0, "raman_active": false, "kinetic_energy": "S 62%, Cr 38%", "motion": "stretches Cr–S"}, {"frequency_cm-1": 307, "symmetry": "B3g", "relative_intensity": null, "raman_active": true, "kinetic_energy": "S 79%, Cr 21%", "motion": "stretches Cr–S"}, {"frequency_cm-1": 307, "symmetry": "Ag", "relative_intensity": null, "raman_active": true, "kinetic_energy": "S 84%, Cr 16%", "motion": "stretches Cr–S"}, {"frequency_cm-1": 311, "symmetry": "B3u (∥ a)", "relative_intensity": 79, "raman_active": false, "kinetic_energy": "S 53%, Cr 47%", "motion": "stretches Cr–S"}, {"frequency_cm-1": 311, "symmetry": "Au", "relative_intensity": null, "raman_active": false, "kinetic_energy": "S 54%, Cr 46%", "motion": "stretches Cr–S"}, {"frequency_cm-1": 313, "symmetry": "B1u (∥ c)", "relative_intensity": 0, "raman_active": false, "kinetic_energy": "S 54%, Cr 45%", "motion": "stretches Cr–S"}, {"frequency_cm-1": 316, "symmetry": "B2u (∥ b)", "relative_intensity": 11, "raman_active": false, "kinetic_energy": "Cr 51%, S 49%", "motion": "stretches Cr–S"}, {"frequency_cm-1": 318, "symmetry": "B1u (∥ c)", "relative_intensity": 46, "raman_active": false, "kinetic_energy": "S 63%, Cr 37%", "motion": "stretches Cr–S"}, {"frequency_cm-1": 321, "symmetry": "B3g", "relative_intensity": null, "raman_active": true, "kinetic_energy": "S 95%"}, {"frequency_cm-1": 326, "symmetry": "Ag", "relative_intensity": null, "raman_active": true, "kinetic_energy": "S 99%"}, {"frequency_cm-1": 328, "symmetry": "B2u (∥ b)", "relative_intensity": 2, "raman_active": false, "kinetic_energy": "S 66%, Cr 33%", "motion": "stretches Cr–S"}, {"frequency_cm-1": 332, "symmetry": "B1u (∥ c)", "relative_intensity": 62, "raman_active": false, "kinetic_energy": "S 62%, Cr 37%", "motion": "stretches Cr–S"}, {"frequency_cm-1": 337, "symmetry": "Ag", "relative_intensity": null, "raman_active": true, "kinetic_energy": "S 82%, Cr 18%", "motion": "stretches Cr–S"}, {"frequency_cm-1": 339, "symmetry": "B3g", "relative_intensity": null, "raman_active": true, "kinetic_energy": "S 86%", "motion": "stretches Cr–S"}, {"frequency_cm-1": 351, "symmetry": "B2u (∥ b)", "relative_intensity": 41, "raman_active": false, "kinetic_energy": "S 51%, Cr 49%", "motion": "stretches Cr–S"}, {"frequency_cm-1": 369, "symmetry": "B1u (∥ c)", "relative_intensity": 0, "raman_active": false, "kinetic_energy": "S 55%, Cr 44%", "motion": "stretches Cr–S"}]}, "structure": {"origin_choice": 2, "cell": {"a": 7.128, "b": 14.455, "c": 6.19}, "sites": [["Ba", "2a", 0.25, 0.25, 0.1391], ["Ba", "2b", 0.25, 0.75, 0.4689], ["Cr", "4c", 0, 0, 0], ["Cr", "4e", 0.25, 0.0019, 0.4971], ["S", "4e", 0.25, 0.0891, 0.826], ["S", "4e", 0.25, 0.5875, 0.1615], ["S", "8g", 0.001, 0.5905, 0.6662]], "relaxed_in": "r²SCAN", "starting_structure": "a guess, made by putting other elements into another crystal's structure, and relaxing or resizing it with learned potentials"}, "ground_state": {"method": "r²SCAN", "program": "dft", "energy_above_hull_meV_per_atom": 0, "magnetic_order": "antiferromagnetic", "kind_of_order_is_decided_in_this_method": false}, "notes_on_the_results": {"notes": ["Those differ slightly, which adds to the error of any difference between the runs, and can by itself fail a check.", "The field's k-mesh was a little too coarse. So HSE06's response is corrected by half of the change that PBEsol+U shows from that mesh to a converged one, since HSE06's electronic permittivity changed by about that share in our tests. Uncorrected, the mean electronic permittivity is 6.08. In our tests HSE06's electronic permittivity was 5% below the measured one in MnO, and 7 to 25% below PBEsol+U's in four oxides.", "The Born charges, as means over directions and each element's atoms, are 2.95 for Ba, 2.33 for Cr and −1.90 for S. A line's dipole needn't follow from the mean Born charges, since their principal values run from 1.91 to 4.88 for Ba, from 0.76 to 3.20 for Cr and from −2.38 to −1.36 for S.", "The remaining notes are on the crystal's structure and ground state.", "The magnetic order is undecided, since the lowest states are too close to rank with confidence.", "The gap depends on the order: in r²SCAN and on the same k-points, another state, with a net moment of 6.0 μB per formula unit, has a gap that is 0.25 eV narrower.", "Without a U, the gap in r²SCAN of a compound with moments on an open d shell can be several times too narrow."]}, "run_times": {"this_property": ["r²SCAN finite-difference Γ-point phonons with their ground state (28 atoms, 24 k-points, spin-polarised): 22 min on 16 vCPUs (Intel Xeon).", "r²SCAN single point with Berry-phase polarisation, 28 runs (28 atoms, 40 k-points, spin-polarised): 18 s to 1.9 min each on 16 vCPUs, summing to 22 min.", "HSE06 single point (28 atoms, 8 k-points, spin-polarised): 1.8 min on 16 vCPUs (Intel Xeon).", "HSE06 DFPT permittivity and Born charges with their ground state (28 atoms, 8 k-points, spin-polarised): 56 min on 32 vCPUs (Intel Xeon).", "PBEsol+U single point (28 atoms, 18 k-points, spin-polarised): 26 s on 4 vCPUs (AMD EPYC).", "PBEsol+U single point (28 atoms, 64 k-points, spin-polarised): 33 s on 16 vCPUs (Intel Xeon).", "PBEsol+U single point with band energies, 4 runs (28 atoms, 64 k-points, spin-polarised): from 27 s (bands at 15 k-points) to 2.0 min (bands at 42 k-points) on 16 vCPUs, summing to 4.6 min.", "PBEsol+U DFPT permittivity and Born charges with their ground state (28 atoms, 8 k-points, spin-polarised): 4.3 min on 16 vCPUs (Intel Xeon).", "PBEsol+U DFPT permittivity and Born charges with their ground state (28 atoms, 48 k-points, further k-points of its own for the field's response, spin-polarised): 4.2 min on 16 vCPUs (Intel Xeon).", "Together these used 46 vCPU-hours."]}}